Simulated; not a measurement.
{"formula": "CuMnRuO6", "space_group": "P-31c", "property": "magnetic ground state among collinear orders", "method": {"name": "r²SCAN+U (U = 1.7 eV on Mn)", "program": "dft", "known_error": "On oxides and halides with a U in our tests, it told rightly whether a magnet has a net moment or is an antiferromagnet in 158 of 184, missed measured ordered moments by 0.3 μB on average, and gave an order to 10 of 11 that really have none. Its competing phases and elements may have used any of our builds. Put on one zero, their energies agreed within 0.13 meV per atom in nine of ten, but about one magnetic run in fifty ended in another state."}, "notes": ["The moments are spins alone, and a site's is that within a sphere whose radius is about 0.4 of its atom's shortest bond. That holds only a third to three quarters of a 4d or 5d ion's spin.", "The polarisation is averaged over about 0.1 eV.", "r²SCAN binds monovalent Cu in oxides too weakly against divalent Cu and the metal, by about 0.1 eV for each Cu atom in our test against measurement. So it makes Cu₂O unstable against CuO and Cu, though the real one is stable."], "caution": "Some of these results are doubtful; see the notes after them.", "values": {"magnetic_order": "ferrimagnetic", "kind_of_order_is_decided_in_this_method": true, "net_moment_μB_per_formula_unit": 4.0, "magnetisation_T": 0.52, "site_moments_μB": {"Cu": -0.76, "Mn": 2.58, "Ru": 1.18}, "spin_polarisation_at_fermi_level_percent": 100, "whole_band_gap_of_the_insulating_spin_eV": 1.08, "list_of_orders": [{"order": "parallel spins on Mn and Ru with Cu opposed", "energy_meV_per_magnetic_atom": 0}, {"order": "spins opposed in half of the Mn–Ru pairs at 2.82 Å and half at 4.30 Å", "energy_meV_per_magnetic_atom": 5.3}, {"order": "Mn opposed to Ru (spins opposed in all of the Mn–Ru pairs at 2.82 Å and all at 4.30 Å)", "energy_meV_per_magnetic_atom": 11.1}, {"order": "spins opposed in none of the Mn–Ru pairs at 2.82 Å and all at 4.30 Å", "energy_meV_per_magnetic_atom": 27}]}, "structure": {"cell": {"a": 4.893, "c": 8.602}, "sites": [["Cu", "2b", 0, 0, 0], ["Mn", "2c", "1/3", "2/3", 0.25], ["Ru", "2d", "2/3", "1/3", 0.25], ["O", "12i", 0.0047, 0.3528, 0.129]], "relaxed_in": "r²SCAN+U (U = 1.7 eV on Mn)", "starting_structure": "a calculated one from the Alexandria database"}, "ground_state": {"method": "r²SCAN+U", "program": "dft", "energy_above_hull_meV_per_atom": 65}, "notes_on_the_results": {"notes": ["By their coarse meshes of k-points, the list's energies can be several meV off.", "Spins are parallel out to 2.82 Å, and opposed in all of the Cu–Mn pairs at 3.55 Å and in all of the Cu–Ru pairs at 3.55 Å.", "This is the lowest state found from 26 collinear starts. The list's distances and energies, per Cu or Mn or Ru atom, are from rougher runs with fewer k-points, on the structure relaxed from parallel spins. With the two compared states relaxed and with the full k-points, the best other state whose large spins aren't parallel lies 4.5 meV per Cu or Mn or Ru atom higher. The list leaves out further states, from +33 up.", "The Mn and Ru ions lie on a symmetry axis and, by a rough count from the net moment, may have their d level partly filled. Uniform strains that split it led to no clearly lower state, but no run started from a Jahn–Teller distortion that alternates from ion to ion. So r²SCAN+U could have missed a gap that needs such a distortion, or an order of the orbitals or charges.", "The electrons with a U may settle in several states, and this is the lowest that a search found in this cell.", "It is a half-metal, with its gap in the minority spin.", "The crystal comes out as a metal with its U, which suits insulators: a U favours moments, and an order of charges or orbitals that would open a gap can be missed.", "The ground state leaves out spin–orbit coupling, which is strong on Ru, and can change or remove the moments, and with them the order and any gap."]}}